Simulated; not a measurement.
{"formula": "Ca4Bi6O13", "space_group": "Amm2", "property": "Seebeck coefficient against doping and temperature", "of": {"carriers": "holes"}, "method": {"name": "Boltzmann equation at a constant relaxation time, on r²SCAN's bands with spin–orbit coupling", "program": "The DFT code and BoltzTraP2 26.3.1", "known_error": "In our only tests with gaps over 1 eV in r²SCAN, on three oxides and TiCoSb, whose gaps reach 2.2 eV, it fell short of all 14 measured coefficients, typically by a third. Our checks add no k-points between the lines that a note describes, so a value can occasionally be off by several times what they show, above all where many bands cross near an edge, as in a supercell."}, "notes": ["Each mass is that of one parabolic band with as many holes and the same conductivity or Seebeck coefficient.", "The values without an axis are for grains of all orientations side by side.", "While one sign of carrier conducts, the coefficient depends on how the relaxation time changes with energy, and not on its length. The second set of values has scattering in proportion to the density of states, which in doped crystals missed measurements by more, nearly always falling short, and sometimes had the wrong sign.", "Doping only moves the Fermi level in the static crystal's bands, which is crude at 10²¹ per cm³. Phonon drag and polarons are left out, and whether the crystal can be so doped or so heated isn't calculated.", "The remaining notes are on the crystal's structure and ground state.", "With spin–orbit coupling a gap in r²SCAN is usually too narrow, so it needn't be nearer the real one than the gap without."], "caution": "Some of these results are doubtful; see the notes after them.", "structure": {"cell": {"a": 7.229, "b": 17.476, "c": 5.935}, "sites": [["Ca", "8f", 0.2469, 0.2147, 0], ["Bi", "4c", 0.2722, 0, 0.0705], ["Bi", "4d", 0, 0.1118, 0.5495], ["Bi", "4e", 0.5, 0.1137, 0.5578], ["O", "2a", 0, 0, 0.1677], ["O", "4d", 0, 0.217, 0.7157], ["O", "4e", 0.5, 0.2203, 0.7059], ["O", "8f", 0.2432, 0.1536, 0.3559], ["O", "8f", 0.267, 0.0895, 0.84]], "relaxed_in": "r²SCAN", "starting_structure": "a calculated one from the Alexandria database"}, "values": {"net_doping_per_cm3": [1e+18, 1e+19, 1e+20, 1e+21], "seebeck_coefficient_microvolt_per_K": {"300 K": [562, 366, 190, 84], "600 K": [699, 501, 308, 139], "900 K": [764, 565, 369, 182]}, "seebeck_coefficient_with_scattering_by_density_of_states_microvolt_per_K": {"300 K": [489, 293, 110, -34], "600 K": [606, 408, 213, 40], "900 K": [676, 477, 281, 97]}, "seebeck_coefficient_by_axis_microvolt_per_K": {"a": {"300 K": [569, 373, 200, 97], "600 K": [732, 534, 342, 182], "900 K": [815, 617, 421, 238]}, "b": {"300 K": [562, 366, 190, 82], "600 K": [692, 494, 301, 127], "900 K": [748, 550, 353, 163]}, "c": {"300 K": [558, 362, 185, 81], "600 K": [690, 492, 299, 128], "900 K": [748, 549, 352, 163]}}, "conductivity_over_relaxation_time_1e18_per_ohm_m_s": {"300 K": [0.018, 0.18, 1.6, 9.1], "600 K": [0.0091, 0.09, 0.86, 6.2], "900 K": [0.0058, 0.058, 0.57, 4.7]}, "conductivity_over_relaxation_time_by_axis_1e18_per_ohm_m_s": {"a": {"300 K": [0.0088, 0.087, 0.81, 5.1], "600 K": [0.0052, 0.052, 0.5, 4.0], "900 K": [0.0041, 0.041, 0.4, 3.7]}, "b": {"300 K": [0.03, 0.3, 2.7, 16], "600 K": [0.015, 0.15, 1.4, 10], "900 K": [0.0092, 0.092, 0.9, 7.2]}, "c": {"300 K": [0.014, 0.14, 1.3, 6.7], "600 K": [0.0069, 0.068, 0.65, 4.5], "900 K": [0.0042, 0.041, 0.4, 3.2]}}, "fermi_level_below_the_valence_band_top_eV": {"300 K": [-0.1, -0.04, 0.03, 0.12], "600 K": [-0.29, -0.18, -0.05, 0.08], "900 K": [-0.52, -0.34, -0.16, 0.03]}, "conductivity_mass_in_electron_masses": {"300 K": [1.6, 1.6, 1.8, 3.1], "600 K": [3.1, 3.1, 3.3, 4.6], "900 K": [4.8, 4.9, 5.0, 6.0]}, "seebeck_mass_in_electron_masses": {"300 K": [1.7, 1.7, 1.9, 3.0], "600 K": [2.5, 2.5, 2.5, 2.7], "900 K": [2.7, 2.7, 2.7, 2.7]}, "highest_power_factor_over_relaxation_time_1e10_W_per_m_K2_s": {"300 K": 7.5, "600 K": 13, "900 K": 16}, "doping_at_that_power_factor_per_cm3": {"300 K": 5e+20, "600 K": 6e+20, "900 K": 1e+21}, "seebeck_coefficient_at_that_power_factor_microvolt_per_K": {"300 K": 110, "600 K": 173, "900 K": 182}, "gap_of_these_bands_eV": 2.15}, "ground_state": {"method": "r²SCAN", "program": "dft", "energy_above_hull_meV_per_atom": 4, "magnetic_order": "none"}, "notes_on_the_results": {"notes": ["The bands have a gap of 2.15 eV, against a gap of 2.27 eV without spin–orbit coupling.", "Within 0.3 eV of their top, the valence bands have maxima at Γ (one valley), at the zone-boundary point k = (0.5, 1, 0) (one valley, 0.10 eV lower), at a point near k = (0.5, 0.56, 0.17) (4 valleys, 0.20 eV lower), at a point near k = (0.5, 0.01, 0.4) (2 valleys, in one spin–orbit branch, 0.22 eV lower) and further off at other points. Here k is in the reciprocal axes of the conventional cell. Valleys with a barrier of under 15 meV between them count as one. Where the coupling parts the spins, a valley that is named for a point may lie beside it. Where two bands cross, the interpolation can make the crossing look like a valley.", "The sums count the calculated bands' states within 1.2 eV of the band edges, with BoltzTraP2's limit on the Fermi function's argument (fd._FD_XMAX) set to 60. For the second set, our script finds the mean squared velocity at each energy in bins of 0.005 meV, on up to eight randomly shifted k-meshes.", "BoltzTraP2 interpolated the bands from 477 k-points that symmetry leaves distinct, and misses further points near the edges by about 2 meV. The crystal's lattice planes lie up to 8.7 Å apart, so each k-point near a band edge was put on a line of 16 across the zone, at right angles to those planes. As a check, the sums were repeated with lines of half as many, and with a Fourier series that is smoother from one line to the next, each time with other random shifts. That changes the given tables of Seebeck coefficients and conductivities by 3% or less, with a coefficient's size taken as at least 86 μV/K and at most 500.", "The highest power factor is sought among the dopings of 10¹⁷ to 10²¹ per cm³ that give the coefficient the carriers' own sign, and leave the Fermi level within 0.5 eV of the gap. At 900 K it is still rising at one of those limits.", "The remaining notes are on the crystal's structure and ground state.", "Without spin–orbit coupling, a wide gap in r²SCAN of an oxide of Bi is typically within about 10% of the measured edge of absorption."]}, "run_times": {"this_property": ["r²SCAN+SOC single point with band energies, 5 runs (23 atoms, 24 k-points): from 39 s (bands at 18 k-points) to 2.3 min (bands at 107 k-points) on 16 vCPUs (AMD EPYC), summing to 7.3 min.", "r²SCAN+SOC single point with band energies (23 atoms, 24 k-points, bands at 172 k-points): 3.5 min on 16 vCPUs (Intel Xeon).", "BoltzTraP2, band interpolation and Boltzmann transport, 3 runs (23 atoms, 20 bands): from 18 s to 41 s (both of those: 477 irreducible k-points) on 4 vCPUs (AMD EPYC), summing to 89 s.", "BoltzTraP2, band interpolation and search for valleys (23 atoms, 20 bands, 311 irreducible k-points): 8 s on 4 vCPUs (Intel Xeon).", "Together these used 3.0 vCPU-hours."]}}